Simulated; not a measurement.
{"series": "Monolayers with Nb on the site of a cation beside H as an adatom", "what_changes": "the host", "about": "These values are gathered from the members' own records, and the series may have further members that aren't given here. A pair of members is compared in the methods that have both. The methods disagree on it if two put it in opposite orders, each by more than any stated margin, and it's otherwise too close to tell if one is within that margin. Signs are counted likewise. A percentage is null where the mean size is within the margin. Agreement between methods doesn't show that they're right.", "quantities": [{"quantity": "the neutral defect's formation energy, with every element from its own phase, in eV", "methods_and_checks": ["Plane-wave DFT, of single defects or pairs in free-standing monolayers, in cells of 72 to 252 sites at Γ, with no spin–orbit coupling. Each charge's lowest shape and spin was searched for, and charged cells are corrected to a lone defect. HSE06, r²SCAN+rVV10 and rev-vdW-DF2 are relaxed on their own lattices. The screened hybrid, whose exact exchange follows the sheet's screening, is a single point on HSE06's structure. X_Y is X on a site of Y, v a vacancy, ad an adatom and i an interstitial. The levels missed their lab check, by about 15% of the gap against 12 that were measured on substrates, and ordered those no better than chance. HSE06's type of doping was right in 24 of 26 cases. No formation energy was checked against a measurement."], "members": [{"member": "Nb_Mo–H_ad in MoS₂", "note": "At the charge 0 the same atoms were 0.1 eV lower as another defect, in HSE06, which isn't counted.", "HSE06": -0.38, "r²SCAN+rVV10": -0.3, "rev-vdW-DF2": -0.09}, {"member": "Nb_W–H_ad in WS₂", "note": "At the charge 0 the same atoms were 0.3 eV lower as another defect, in HSE06, which isn't counted.", "HSE06": -0.42, "r²SCAN+rVV10": -0.38, "rev-vdW-DF2": -0.16}, {"member": "Nb_W–H_ad in WSe₂", "note": "At the charge 0 the same atoms were 0.9 eV lower as another defect, in HSE06, which isn't counted.", "HSE06": -0.42, "r²SCAN+rVV10": -0.41, "rev-vdW-DF2": -0.22}, {"member": "Nb_Mo–H_ad in MoSe₂", "note": "At the charge 0 the same atoms were 0.8 eV lower as another defect, in HSE06, which isn't counted.", "HSE06": -0.11, "r²SCAN+rVV10": -0.05, "rev-vdW-DF2": 0.1}, {"member": "Nb_Mo–H_ad in MoTe₂", "note": "At the charge 0 the same atoms were 0.9 eV lower as another defect, in HSE06, which isn't counted.", "HSE06": -0.15, "r²SCAN+rVV10": -0.11, "rev-vdW-DF2": 0.03}, {"member": "Nb_B–H_ad in h-BN", "note": "The defect bends or strains the whole cell, so its energies depend on the cell's size, and a substrate would change them.", "HSE06": 4.85, "r²SCAN+rVV10": 4.99, "rev-vdW-DF2": 5.1}, {"member": "Nb_Zr–H_ad in ZrS₂", "HSE06": 2.72, "r²SCAN+rVV10": 2.84, "rev-vdW-DF2": 2.7}, {"member": "Nb_Hf–H_ad in HfSe₂", "HSE06": 2.71, "r²SCAN+rVV10": 2.73, "rev-vdW-DF2": 2.51}, {"member": "Nb_Zr–H_ad in ZrSe₂", "HSE06": 2.75, "r²SCAN+rVV10": 2.81, "rev-vdW-DF2": 2.58}, {"member": "Nb_Pt–H_ad in PtSe₂", "note": "Its reservoir is a metal that HSE06 suits poorly. At the charge 0 the same atoms were 0.2 eV lower as another defect, in HSE06, which isn't counted.", "HSE06": -0.21, "r²SCAN+rVV10": -0.45, "rev-vdW-DF2": -0.31}], "agreement": {"margin": 0.1, "all methods": {"on_each_member's_sign": {"agree": 7, "disagree": 0, "too_close_to_tell": 3}, "on_each_pair's_order": {"agree": 33, "disagree": 2, "too_close_to_tell": 10}}, "r²SCAN+rVV10 against HSE06": {"on_each_member's_sign": {"agree": 9, "disagree": 0, "too_close_to_tell": 1}, "on_each_pair's_order": {"agree": 33, "disagree": 1, "too_close_to_tell": 11}, "mean_difference": 0.033, "mean_absolute_difference_as_percent_of_the_mean_size": 5.5, "mean_absolute_difference_in_changes_between_members_as_percent_of_their_mean_size": 4.9}, "rev-vdW-DF2 against HSE06": {"on_each_member's_sign": {"agree": 7, "disagree": 0, "too_close_to_tell": 3}, "on_each_pair's_order": {"agree": 33, "disagree": 2, "too_close_to_tell": 10}, "mean_difference": 0.09, "mean_absolute_difference_as_percent_of_the_mean_size": 12.8, "mean_absolute_difference_in_changes_between_members_as_percent_of_their_mean_size": 10.5}}}, {"quantity": "the (+1/0) level, in eV above the middle of each method's own gap", "methods_and_checks": ["Plane-wave DFT, of single defects or pairs in free-standing monolayers, in cells of 72 to 252 sites at Γ, with no spin–orbit coupling. Each charge's lowest shape and spin was searched for, and charged cells are corrected to a lone defect. HSE06, r²SCAN+rVV10 and rev-vdW-DF2 are relaxed on their own lattices. The screened hybrid, whose exact exchange follows the sheet's screening, is a single point on HSE06's structure. X_Y is X on a site of Y, v a vacancy, ad an adatom and i an interstitial. The levels missed their lab check, by about 15% of the gap against 12 that were measured on substrates, and ordered those no better than chance. HSE06's type of doping was right in 24 of 26 cases. No formation energy was checked against a measurement."], "members": [{"member": "Nb_Mo–H_ad in MoS₂", "note": "HSE06's gap is 2.22 eV. The defect overlaps its images, so this value depends on the cell's size. At the charge +1 the same atoms were 0.2 eV lower as another defect, in r²SCAN+rVV10's rough search, which isn't counted. At the charge 0 the same atoms were 0.1 eV lower as another defect, in HSE06, which isn't counted.", "HSE06": -1.33, "screened hybrid": -1.28}, {"member": "Nb_W–H_ad in WS₂", "note": "No such level was found in or near the gap."}, {"member": "Nb_W–H_ad in WSe₂", "note": "No such level was found in or near the gap."}, {"member": "Nb_Mo–H_ad in MoSe₂", "note": "No such level was found in or near the gap."}, {"member": "Nb_Mo–H_ad in MoTe₂", "note": "HSE06's gap is 1.57 eV. At the charge +1 the same atoms were 1.0 eV lower as another defect, in r²SCAN+rVV10's rough search, which isn't counted. At the charge 0 the same atoms were 0.9 eV lower as another defect, in HSE06, which isn't counted.", "HSE06": -0.92, "screened hybrid": -0.85}, {"member": "Nb_B–H_ad in h-BN", "note": "HSE06's gap is 5.67 eV.", "HSE06": -1.04, "screened hybrid": -0.91, "r²SCAN+rVV10": -1.2, "rev-vdW-DF2": -0.87}, {"member": "Nb_Zr–H_ad in ZrS₂", "note": "HSE06's gap is 2.05 eV.", "HSE06": 0.35, "screened hybrid": 0.31, "r²SCAN+rVV10": 0.31, "rev-vdW-DF2": 0.27}, {"member": "Nb_Hf–H_ad in HfSe₂", "note": "HSE06's gap is 1.36 eV.", "HSE06": -0.28, "screened hybrid": -0.33, "r²SCAN+rVV10": -0.38, "rev-vdW-DF2": -0.44}, {"member": "Nb_Zr–H_ad in ZrSe₂", "note": "HSE06's gap is 1.21 eV.", "HSE06": -0.06, "screened hybrid": -0.11, "r²SCAN+rVV10": -0.12, "rev-vdW-DF2": -0.17}, {"member": "Nb_Pt–H_ad in PtSe₂", "note": "HSE06's gap is 1.98 eV. At the charge 0 the same atoms were 0.2 eV lower as another defect, in HSE06, which isn't counted.", "HSE06": -0.22, "screened hybrid": -0.2, "r²SCAN+rVV10": -0.29, "rev-vdW-DF2": -0.39}], "agreement": {"margin": 0.1, "all methods": {"on_each_member's_sign": {"agree": 6, "disagree": 0, "too_close_to_tell": 1}, "on_each_pair's_order": {"agree": 18, "disagree": 0, "too_close_to_tell": 3}}, "screened hybrid against HSE06": {"on_each_member's_sign": {"agree": 6, "disagree": 0, "too_close_to_tell": 1}, "on_each_pair's_order": {"agree": 18, "disagree": 0, "too_close_to_tell": 3}, "mean_difference": 0.0186, "mean_absolute_difference_as_percent_of_the_mean_size": 9.8, "mean_absolute_difference_in_changes_between_members_as_percent_of_their_mean_size": 11.3}, "r²SCAN+rVV10 against HSE06": {"on_each_member's_sign": {"agree": 4, "disagree": 0, "too_close_to_tell": 1}, "on_each_pair's_order": {"agree": 9, "disagree": 0, "too_close_to_tell": 1}, "mean_difference": -0.086, "mean_absolute_difference_as_percent_of_the_mean_size": 22.1, "mean_absolute_difference_in_changes_between_members_as_percent_of_their_mean_size": 9.3}, "rev-vdW-DF2 against HSE06": {"on_each_member's_sign": {"agree": 4, "disagree": 0, "too_close_to_tell": 1}, "on_each_pair's_order": {"agree": 9, "disagree": 0, "too_close_to_tell": 1}, "mean_difference": -0.07, "mean_absolute_difference_as_percent_of_the_mean_size": 35.4, "mean_absolute_difference_in_changes_between_members_as_percent_of_their_mean_size": 25.3}}}, {"quantity": "the (0/-1) level, in eV above the middle of each method's own gap", "methods_and_checks": ["Plane-wave DFT, of single defects or pairs in free-standing monolayers, in cells of 72 to 252 sites at Γ, with no spin–orbit coupling. Each charge's lowest shape and spin was searched for, and charged cells are corrected to a lone defect. HSE06, r²SCAN+rVV10 and rev-vdW-DF2 are relaxed on their own lattices. The screened hybrid, whose exact exchange follows the sheet's screening, is a single point on HSE06's structure. X_Y is X on a site of Y, v a vacancy, ad an adatom and i an interstitial. The levels missed their lab check, by about 15% of the gap against 12 that were measured on substrates, and ordered those no better than chance. HSE06's type of doping was right in 24 of 26 cases. No formation energy was checked against a measurement."], "members": [{"member": "Nb_Mo–H_ad in MoS₂", "note": "HSE06's gap is 2.22 eV. At the charge 0 the same atoms were 0.1 eV lower as another defect, in HSE06, which isn't counted.", "HSE06": 1.16, "screened hybrid": 1.12, "r²SCAN+rVV10": 1.11, "rev-vdW-DF2": 1.1}, {"member": "Nb_W–H_ad in WS₂", "note": "HSE06's gap is 2.36 eV. At the charge 0 the same atoms were 0.3 eV lower as another defect, in HSE06, which isn't counted.", "HSE06": 1.18, "screened hybrid": 1.13, "r²SCAN+rVV10": 1.12, "rev-vdW-DF2": 1.07}, {"member": "Nb_W–H_ad in WSe₂", "note": "HSE06's gap is 2.08 eV. At the charge 0 the same atoms were 0.9 eV lower as another defect, in HSE06, which isn't counted. At the charge -1 the same atoms were 0.8 eV lower as another defect, in r²SCAN+rVV10's rough search, which isn't counted.", "HSE06": 0.99, "screened hybrid": 0.96, "r²SCAN+rVV10": 0.96, "rev-vdW-DF2": 0.96}, {"member": "Nb_Mo–H_ad in MoSe₂", "note": "HSE06's gap is 1.98 eV. At the charge 0 the same atoms were 0.8 eV lower as another defect, in HSE06, which isn't counted. At the charge -1 the same atoms were 0.6 eV lower as another defect, in r²SCAN+rVV10's rough search, which isn't counted.", "HSE06": 0.9, "screened hybrid": 0.9, "r²SCAN+rVV10": 0.91, "rev-vdW-DF2": 0.94}, {"member": "Nb_Mo–H_ad in MoTe₂", "note": "HSE06's gap is 1.57 eV. In HSE06 and the screened hybrid the perfect sheet's own level for trapped electrons is deeper than this one or within 0.2 eV of it, so in this step the defect holds them little better, if at all. At the charge 0 the same atoms were 0.9 eV lower as another defect, in HSE06, which isn't counted. At the charge -1 the same atoms were 1.1 eV lower as another defect, in r²SCAN+rVV10's rough search, which isn't counted.", "HSE06": 0.84, "screened hybrid": 0.91, "r²SCAN+rVV10": 0.86, "rev-vdW-DF2": 0.87}, {"member": "Nb_B–H_ad in h-BN", "note": "HSE06's gap is 5.67 eV.", "HSE06": 1.81, "screened hybrid": 1.96, "r²SCAN+rVV10": 1.55, "rev-vdW-DF2": 1.77}, {"member": "Nb_Zr–H_ad in ZrS₂", "note": "HSE06's gap is 2.05 eV.", "HSE06": 0.92, "screened hybrid": 0.88, "r²SCAN+rVV10": 0.78, "rev-vdW-DF2": 0.61}, {"member": "Nb_Hf–H_ad in HfSe₂", "note": "HSE06's gap is 1.36 eV. At the charge -1 the same atoms were 0.2 eV lower as another defect, in r²SCAN+rVV10's rough search, which isn't counted.", "HSE06": 0.34, "screened hybrid": 0.33, "r²SCAN+rVV10": 0.33, "rev-vdW-DF2": 0.27}, {"member": "Nb_Zr–H_ad in ZrSe₂", "note": "HSE06's gap is 1.21 eV.", "HSE06": 0.41, "screened hybrid": 0.4, "r²SCAN+rVV10": 0.4, "rev-vdW-DF2": 0.28}, {"member": "Nb_Pt–H_ad in PtSe₂", "note": "HSE06's gap is 1.98 eV. At the charge -1, r²SCAN+rVV10 has another shape or spin than HSE06, and rev-vdW-DF2 starts from that. At the charge 0 the same atoms were 0.2 eV lower as another defect, in HSE06, which isn't counted.", "HSE06": 0.91, "screened hybrid": 0.96, "r²SCAN+rVV10": 0.93, "rev-vdW-DF2": 0.88}], "agreement": {"margin": 0.1, "all methods": {"on_each_member's_sign": {"agree": 10, "disagree": 0}, "on_each_pair's_order": {"agree": 33, "disagree": 0, "too_close_to_tell": 12}}, "screened hybrid against HSE06": {"on_each_member's_sign": {"agree": 10, "disagree": 0}, "on_each_pair's_order": {"agree": 33, "disagree": 0, "too_close_to_tell": 12}, "mean_difference": 0.009, "mean_absolute_difference_as_percent_of_the_mean_size": 4.8, "mean_absolute_difference_in_changes_between_members_as_percent_of_their_mean_size": 15.2}, "r²SCAN+rVV10 against HSE06": {"on_each_member's_sign": {"agree": 10, "disagree": 0}, "on_each_pair's_order": {"agree": 33, "disagree": 0, "too_close_to_tell": 12}, "mean_difference": -0.051, "mean_absolute_difference_as_percent_of_the_mean_size": 6.4, "mean_absolute_difference_in_changes_between_members_as_percent_of_their_mean_size": 20.1}, "rev-vdW-DF2 against HSE06": {"on_each_member's_sign": {"agree": 10, "disagree": 0}, "on_each_pair's_order": {"agree": 33, "disagree": 0, "too_close_to_tell": 12}, "mean_difference": -0.071, "mean_absolute_difference_as_percent_of_the_mean_size": 9.0, "mean_absolute_difference_in_changes_between_members_as_percent_of_their_mean_size": 23.5}}}]}